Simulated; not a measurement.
{"formula": "Y2CuGa12", "space_group": "P4/nbm", "property": "relaxed structure and formation energy", "method": {"name": "r²SCAN", "program": "dft", "known_error": "On alloys and other crystals with few anions or none in our tests, it missed measured formation enthalpies by 0.05 eV per atom and volumes by 1.5% on average. Its competing phases and elements may have used any of our builds. Put on one zero, their energies agreed within 0.13 meV per atom in nine of ten, but about one magnetic run in fifty ended in another state."}, "notes": ["A learned potential took the relaxation's first steps, and DFT finished it. No distortion of lower symmetry was looked for, except any that an order of spins or orbitals brings, so the crystal may be unstable against one.", "The hull is built from a list of measured and predicted phases of these elements, in the same method. Most of those were relaxed by a learned potential and then loosely by DFT, which in a few left the potential's cell as it was.", "In our tests the cohesive energies of 22 transition metals missed by 0.4 eV per atom on average, and a compound carries its elements' errors in proportion.", "The states at the Fermi level are averaged over about 0.1 eV.", "A label such as Ga1 counts that element's sites, in the structure's order.", "The formation energy is relative to hcp Y (ferromagnetic in r²SCAN, unlike the real metal; the moments lower that metal by about 40 meV per Y atom), fcc Cu and α-Ga.", "Our list of phases has no other structure of this formula, so none was compared."], "values": {"formation_energy_eV_per_atom": -0.34, "energy_above_hull_meV_per_atom": 2, "cohesive_energy_eV_per_atom": 3.42, "band_gap_eV": 0.0, "states_at_fermi_level_per_eV_per_atom": 0.19, "unenhanced_sommerfeld_coefficient_mJ_per_K2_per_mol_of_atoms": 0.44, "density_g_per_cm3": 6.52, "volume_Å3_per_atom": 18.29, "magnetic_order": "none", "dimensions_of_bonding": 3, "is_polar": false, "nearest_neighbours_Å": {"Ga–Ga": 2.41, "Cu–Ga": 2.5, "Y–Ga": 3.11}, "neighbours": {"Y": "14 Ga at 3.11 to 3.37 Å", "Cu": "8 Ga at 2.50 Å [cube]", "Ga1": "5 Ga (1 at 2.41 and 4 at 2.57 Å) and 4 Y at 3.17 Å", "Ga2": "5 Ga (1 at 2.41 and 4 at 2.59 Å) and 4 Y at 3.37 Å", "Ga3": "2 Cu at 2.50 Å, 7 Ga (2 at 2.57, 1 at 2.59 and 4 at 3.03 Å) and 2 Y at 3.19 Å", "Ga4": "10 Ga at 2.55 to 3.19 Å and 1 Y at 3.11 Å"}, "shortest_distances_of_other_pairs_Å": {"Y–Cu": 3.66}, "lowest_mixture_of_other_formulas": [{"formula": "YGa6", "space_group": "P4/nbm", "share_of_atoms": 0.747, "formation_energy_eV_per_atom": -0.345, "structure_is_from": "the Materials Project"}, {"formula": "YCuGa3", "space_group": "I4mm", "share_of_atoms": 0.133, "formation_energy_eV_per_atom": -0.542, "structure_is_by_analogy": true}, {"formula": "CuGa2", "space_group": "Fm-3m", "share_of_atoms": 0.12, "formation_energy_eV_per_atom": -0.099, "structure_is_by_analogy": true}], "energy_above_that_mixture_meV_per_atom": 2}, "structure": {"origin_choice": 2, "cell": {"a": 6.055, "c": 14.968}, "sites": [["Y", "4h", 0.75, 0.25, 0.2447], ["Cu", "2c", 0.75, 0.25, 0], ["Ga", "4g", 0.25, 0.25, 0.182], ["Ga", "4g", 0.25, 0.25, 0.343], ["Ga", "8m", 0.0004, 0.9996, 0.0865], ["Ga", "8m", 0.082, 0.918, 0.571]], "relaxed_in": "r²SCAN", "before_relaxation": {"source": "a calculated one from the Alexandria database", "space_group": "P4/nbm", "origin_choice": 2, "cell": {"a": 6.138, "c": 15.128}, "sites": [["Y", "4h", 0.75, 0.25, 0.2444], ["Cu", "2c", 0.75, 0.25, 0], ["Ga", "4g", 0.25, 0.25, 0.183], ["Ga", "4g", 0.25, 0.25, 0.344], ["Ga", "8m", 0.0004, 0.9996, 0.087], ["Ga", "8m", 0.0836, 0.9164, 0.5704]]}}, "notes_on_the_results": {"notes": ["The CuGa₂ in the mixture lies 21 meV per atom below a measured form, which is in space group P4/mmm (COD 1524302).", "The relaxed crystal is itself among the listed phases, one built by analogy with a form of Ce₂CuGa₁₂.", "No moments survive from a start with parallel spins."]}, "run_times": {"relaxation_and_ground_state": ["The learned potential PET-MAD, first guess at the structure, which DFT may not use (30 atoms): 15 s on 4 vCPUs (AMD EPYC).", "r²SCAN single point, 2 runs (30 atoms): 28 s (64 k-points, light settings) and 65 s (16 k-points, spin-polarised) on 4 vCPUs (Intel Xeon).", "r²SCAN single point, 2 runs (30 atoms): 23 s (192 k-points) and 27 s (64 k-points, spin-polarised, light settings) on 16 vCPUs (Intel Xeon).", "r²SCAN relaxation, 2 runs (30 atoms): 28 s (72 k-points, 5 steps) and 66 s (192 k-points, 4 steps) on 16 vCPUs (Intel Xeon).", "r²SCAN single point with band energies (30 atoms, 100 k-points, bands at 63 k-points): 69 s on 16 vCPUs (Intel Xeon).", "Together these used 64 vCPU-minutes."]}}